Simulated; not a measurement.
{"formula": "Li2Tl3NpF9", "space_group": "P-3m1", "property": "refractive index and optical absorption", "method": {"name": "r²SCAN by independent particles, moved to HSE06's gap, without excitons, local fields, phonons or spin–orbit coupling", "program": "dft", "known_error": "We have no test on magnets, and in our tests on 54 other crystals with direct gaps over 1.2 eV, it missed the refractive index measured below the gap by 3% on average."}, "notes": ["Spin–orbit coupling, which is left out, splits a partly filled f shell, and may change the gap and this spectrum markedly.", "The onsets share the error of HSE06's gap. We have no test on such magnets, and in our tests on four magnetic dioxides of actinides HSE06 missed the measured gap by 0.3 eV on average.", "The remaining notes are on the crystal's structure and ground state.", "A partly filled 5f shell has several states in r²SCAN, and a calculation can end in one that is up to 0.1 eV per atom above the lowest, with another gap and another ranking of the magnetic orders.", "The ground state's moments on neptunium are the spins alone, without the orbital moments that spin–orbit coupling brings. The real moments on neptunium, and their order, may be quite different, or they may vanish.", "r²SCAN puts the filled 5f levels of neptunium too high and the empty ones too low, so the real gap may be much wider than r²SCAN's, as it was by 1.5 to 2 eV in our tests of three dioxides.", "r²SCAN can choose the wrong magnetic order, or give one to a crystal that really has none."], "caution": "Some of these results are doubtful; see the notes after them.", "structure": {"cell": {"a": 5.925, "c": 7.656}, "sites": [["Li", "2d", "1/3", "2/3", 0.1511], ["Tl", "1a", 0, 0, 0], ["Tl", "2d", "1/3", "2/3", 0.7485], ["Np", "1b", 0, 0, 0.5], ["F", "3e", 0.5, 0, 0], ["F", "6i", 0.1675, 0.8325, 0.3254]], "relaxed_in": "r²SCAN", "starting_structure": "a calculated one from the Alexandria database"}, "values": {"refractive_index_at_long_wavelengths": 1.73, "electronic_permittivity": 2.98, "refractive_index_at_589_nm": 1.75, "refractive_index_at_589_nm_by_polarisation": {"across c": 1.74, "along c": 1.76}, "birefringence_at_long_wavelengths": 0.021, "birefringence_at_589_nm": 0.022, "abbe_number": 46, "onset_of_direct_absorption_at_1_per_μm_eV": 4.93, "onset_above_band_gap_eV": 1.14, "onset_of_direct_absorption_at_10_per_μm_eV": 6.66, "direct_absorption_at_589_nm_per_μm": 0, "efficiency_of_an_ideal_solar_cell_0.5_μm_thick_by_direct_absorption_percent": 0.0}, "ground_state": {"method": "r²SCAN", "program": "dft", "energy_above_hull_meV_per_atom": 58, "magnetic_order": "ferromagnetic", "kind_of_order_is_decided_in_this_method": false}, "notes_on_the_results": {"notes": ["Every transition is moved up by 2.04 eV, which makes the least direct gap 3.80 eV, as in HSE06. That is also its band gap, to within 0.02 eV.", "The transition across r²SCAN's least direct gap, at M, is forbidden or nearly so: its Kane energy 2|p|²/m is under 0.01 eV. No transition at that point up to 3.0 eV higher has a mean Kane energy of 1 eV.", "Direct absorption that is under 1 per μm, but can still matter in a thick piece, begins at the least direct gap of 3.80 eV.", "The polarisations' onsets lie close together: their spread, from where one reaches 1 per μm to where all do, is 0.01 eV.", "Up to 11 eV, the mean ε₂, smoothed by 0.1 eV, has peaks of 0.19 at 5.4 eV, 4.2 at 7.8 eV and 3.7 at 9.7 eV.", "The shift exceeds the gap that it corrects, so the strength of the absorption near the edge is uncertain. Where that absorption is strong, the index is uncertain too, even at long wavelengths. In a magnet one shift for all transitions is crude, and those within an ion's own shell, which colour many such crystals, are missing. With Tl and Np, spin–orbit coupling could lower the edge by anything from almost nothing to about 1.2 eV, and no value from this spectrum is corrected for that. If p, d or f levels of Tl and Np form a band edge, spin–orbit coupling mixes them, which can brighten a weak or forbidden transition, though not one that parity forbids. r²SCAN misplaces the f levels of Np, so the transitions from or to them are unreliable.", "The remaining notes are on the crystal's structure and ground state.", "The magnetic order is undecided, since the lowest states are too close to rank with confidence.", "An earlier run with moments ended about 14 meV per atom below the ground state that is given, in a state of the electrons that the final runs didn't find again. So the crystal's energy is probably too high by about that, and the differences between its magnetic orders are in doubt."]}, "run_times": {"this_property": ["HSE06 single point with band energies, 2 runs (15 atoms, 36 k-points, bands at 3 k-points, spin-polarised): 2.4 to 2.9 min each on 16 vCPUs (Intel Xeon).", "PBEsol+U single point, 4 runs (15 atoms, 18 k-points, spin-polarised): 9 s to 1.8 min each on 4 vCPUs (Intel Xeon), summing to 2.6 min.", "PBEsol+U search for the lowest filling of the orbitals (15 atoms, 18 k-points, spin-polarised, light settings): 2.9 min on 4 vCPUs (Intel Xeon).", "r²SCAN single point with independent-particle optics, 2 runs (15 atoms, 288 k-points, spin-polarised): 42 s (1 k-point for the optics, 35 empty bands) and 3.3 min (61 empty bands, k·p interpolation between the k-points) on 16 vCPUs (Intel Xeon).", "Together these used 2.8 vCPU-hours."]}}